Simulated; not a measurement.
{"formula": "Na2IrO3", "space_group": "C2/m", "property": "the optical frequencies, with the atoms that move in each", "method": {"name": "lattice dynamics at Γ, starting from the crystal as relaxed in SCAN", "program": "VASP 6.6.1", "run_in": "SCAN", "as_run": ["VASP calculated the vibrations at Γ from displacements in SCAN, for the relaxed crystal, in its magnetic order."], "in_general": "The harmonic frequencies at the zone centre of the primitive cell are calculated in the ground state's own method and magnetic order, for a metal or an insulator. They leave out the longitudinal shift, anharmonicity and the rest of the zone, so they can't show that a crystal is stable. Against 15 or more crystals' measurements, r²SCAN's and HSE06's highest frequency was typically 2 or 3% off, more if soft. Our DFT code gives the force constants, or VASP the forces on displaced atoms, from which our own scripts take them. The scripts impose the crystal's symmetry and the acoustic sum rule, and find the modes.", "caveats": ["The ground state's runs didn't search the filling of the open d or f shell, so a state of lower energy, perhaps with a gap, may have been missed."]}, "notes": ["VASP calculated the vibrations at Γ from displacements in SCAN, for the relaxed crystal, in its magnetic order."], "structure": {"cell": {"a": 5.455, "b": 9.422, "c": 5.518, "beta": 109.66}, "sites": [["Na", "2a", 0, 0, 0], ["Na", "2d", 0, 0.5, 0.5], ["Na", "4g", 0, 0.3409, 0], ["Ir", "4h", 0, 0.1671, 0.5], ["O", "4i", 0.2028, 0, 0.7078], ["O", "8j", 0.2449, 0.1849, 0.2939]], "relaxed_in": "SCAN", "starting_structure": "a calculated one from the Materials Project"}, "values": {"lowest_optical_vibration_at_Γ_in_cm⁻¹": 122, "highest_vibration_at_Γ_without_the_longitudinal_shift_in_cm⁻¹": 587}, "notes_on_the_results": {"notes": ["Optical vibrations at Γ in cm⁻¹, each with the element that has the largest share of its kinetic energy: 122 (87% Na), 156 (89% Na), 156 (77% Na), 159 (74% Ir), 175 (79% Na), 205 (86% Na), 206 (58% Ir), 215 (85% Ir), 217 (87% Na), 239 (69% Na), 245 (50% Na), 256 (81% Na), 274 (96% Na), 276 (89% Na), 289 (88% Na), 374 (65% O), 376 (84% O), 376 (95% O), 393 (92% O), 398 (93% O), 423 (96% O), 424 (81% O), 439 (71% O), 441 (99% O), 460 (93% O), 469 (98% O), 473 (97% O), 488 (99% O), 490 (98% O), 507 (81% O), 523 (92% O), 525 (92% O), 587 (100% O).", "Each element's frequency in cm⁻¹, if one of its atoms moved in every primitive cell, all in step, with the other atoms held, as a root mean square over sites and directions: Na 241, Ir 215 and O 441. The root mean square of all the frequencies at Γ, with the three acoustic ones as zero, is 353 cm⁻¹."]}, "run_times": {"this_calculation": ["VASP, SCAN forces in one displaced cell for Γ phonons, 30 runs (12 atoms, 9×9×9 k-mesh, spin-polarised): 14 to 45 min each on 16 vCPUs, summing to 15 h."]}}